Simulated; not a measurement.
{"material": "amorphous Zr₂Al₂O₇", "defect": "La in place of Zr", "method": "These results are calculated by density functional theory, in the hybrid HSE06 unless a key names another functional. The film is modelled by 6 periodic cells, with no surface, which were chosen from 8 for a low energy and a wide gap. First the learned potential PET-MAD-S 1.6 quenched them from the melt at about 60 K/ps, with springs to keep hot anions from pairing. r²SCAN then aged each by keeping whichever of over 100 local disturbances lowered it, and r²SCAN+rVV10 relaxed it to zero stress. Plain r²SCAN then relaxed its atoms once more. Each site is a random Zr atom of a cell. The film only relaxes about the defect, and isn't melted or annealed with it, so an impurity that was there during growth may be bonded otherwise. Our plane-wave PAW DFT code relaxed each charge at fixed volume and spin, first in r²SCAN (500 eV) from distorted starts and from the neighbouring charges' structures, and then in HSE06 (450 eV) from the best of those, at Γ. Spin–orbit coupling and zero-point motion are left out. Charged cells have Kumagai and Oba's correction, and vertical levels that of Gake et al., both in our own code, with the film's dielectric constants from perturbation theory in r²SCAN, at Γ in one to three of its cells.", "known_error": "In our tests, mostly on vacancies, H and main-group guests in oxides and nitrides, a site's thermodynamic level in HSE06 moved by 0.05 eV in VASP at the same structures (root mean square), by 0.2 in a cell four times as large, and by 0.2 with 60% more starts, which moved a mean of six sites by 0.1. Most hardly moved, and a few by 1 eV or more. Those starts moved HSE06's vertical levels by 0.4 eV, and formation energies in both HSE06 and r²SCAN by 0.2, apart from two sites in Si₃N₄. Where we compared them, HSE06's gaps of such cells lay from about 1.5 eV under measured ones (SiO₂ and AlN) to about 1 over (Nb₂O₅), so whether a level near an edge is in a real film's gap isn't settled.", "check_against_measurements": "In HSE06, eleven vertical levels in amorphous oxides were 0.9 eV from measured absorption, photoemission and detrapping energies (root mean square), which misses our bar of 0.6, though an absorption also has the attraction that these leave out. The error in a change was 1.2 eV, against 2.1 for predicting none. HSE06's thermodynamic levels in two silicate glasses failed against redox potentials in melts: under 80% of pairs were in order, and changes were worse than predicting none. A melt compensates each charge and these cells don't, and the errors follow the defect's charge, by about 1 eV for each unit.", "definitions": "A level is the Fermi level at which two relaxed charges are equal in energy, whatever barrier lies between them. A vertical level keeps the atoms of its first charge, and has no attraction between electron and hole. Each method's edges are its own highest filled and lowest empty levels of the same cell with nothing added. They can be tail states, and they and the film's own traps can lie on the miscoordinated atoms that a fast quench leaves. U is the level at which a charge gains an electron less that at which it loses one. It is given only at sites where every carrier is on or beside the defect, and the spin on the La changes in both steps with no bond between anions made or broken, so its mean needn't be the difference of the mean levels. A carrier counts as spread if under about half of it lies in a sphere of 15 atoms' volume. So small a cell can't hold a shallow, hydrogen-like state. A state with no unpaired electron is spin-restricted. Each method has its own state of each charge, which is the lowest that it found, except that one with a spread carrier has to be 0.7 eV lower to count, and one with a carrier trapped elsewhere 0.5 eV. Charges that weren't tried can be lower, as the film itself can trap further carriers. A bond is any contact within 0.45 Å of the covalent radii's sum that no third atom bridges at over 80°. Formation energies have the Fermi level at the method's own valence edge, and exchange atoms with double hcp La and ω-Zr. They leave out what the glass itself gained, where undoing the defect shows a gain. If the La held all the change, its formal valence would be the charge plus 4. An atom's spin or share is that in its Voronoi cell.", "charges_tried": ["0", "−1"], "site": "6 of 6", "place_angstrom": [10.43, 10.3, 3.2], "bonds_of_the_Zr_that_was_there_in_r2scan": "O at 2.09, O at 2.09, O at 2.17, O at 2.18, O at 2.18, O at 2.25, O at 2.38, O at 2.71 Å", "the_host_cells_atoms_by_number_of_bonds_in_r2scan": {"Al": {"4": 12, "5": 7, "6": 1}, "O": {"2": 2, "3": 62, "4": 5, "5": 1}, "Zr": {"5": 2, "6": 11, "7": 6, "8": 1}}, "structure_before_relaxing_made_from_the_r2scan_host": {"lattice_angstrom": [[11.048, -0.117, -0.36], [-0.117, 11.041, 0.111], [-0.36, 0.111, 11.042]], "positions_angstrom": {"Al1": [9.02, 8.22, 4.74], "Al2": [2.65, 10.62, 2.35], "Al3": [5.67, 11.03, 6.75], "Al4": [3.94, 6.44, 6.28], "Al5": [9.62, 8.71, 8.34], "Al6": [8.91, 4.61, 0.63], "Al7": [7.13, 10.67, 3.68], "Al8": [0.46, 10.47, 6.82], "Al9": [2.37, 8.99, 0.42], "Al10": [9.7, 0.18, 9.19], "Al11": [9.42, 9.19, 0.56], "Al12": [5.94, 4.72, 7.82], "Al13": [8.61, 5.56, 3.72], "Al14": [2.95, 0.6, 6.79], "Al15": [5.96, 3.73, -0.02], "Al16": [3.17, 3.67, 6.39], "Al17": [4.29, 1.49, 4.34], "Al18": [1.43, 1.29, 10.84], "Al19": [8.94, 4.15, 6.28], "Al20": [6.25, 3.6, 3.49], "O21": [9.26, 1.82, 7.86], "O22": [4.35, 4.64, -0.03], "O23": [7.74, 8.59, 0.64], "O24": [0.22, 1.42, 3.34], "O25": [2.82, 5.28, 5.41], "O26": [0.23, 1.05, 9.61], "O27": [1.49, 5.88, 9.6], "O28": [1.78, 10.68, 0.77], "O29": [10.72, 8.59, 4.51], "O30": [8.55, 9.6, 3.78], "O31": [1.68, 7.55, 1.0], "O32": [3.62, 2.22, 7.44], "O33": [5.72, 3.59, 1.79], "O34": [7.41, 3.96, 7.15], "O35": [0.45, 3.9, 3.93], "O36": [10.13, 4.37, 7.55], "O37": [9.65, 5.37, 5.15], "O38": [1.59, 2.4, 1.07], "O39": [5.91, 9.32, 3.54], "O40": [2.02, 10.0, 6.14], "O41": [4.87, 10.57, 10.47], "O42": [3.09, 2.7, 4.82], "O43": [5.23, 8.0, 10.44], "O44": [5.68, 3.58, 9.15], "O45": [5.26, 7.21, 1.98], "O46": [4.41, 4.82, 7.06], "O47": [6.75, -0.06, 1.81], "O48": [1.39, 3.78, 6.79], "O49": [5.86, 2.08, 4.12], "O50": [8.96, 2.95, 1.48], "O51": [6.36, 1.15, 7.88], "O52": [6.65, 2.02, -0.24], "O53": [7.15, 5.06, 0.29], "O54": [8.7, 8.13, 6.46], "O55": [7.9, 3.97, 3.88], "O56": [1.0, 6.65, 3.8], "O57": [8.74, 3.92, 9.99], "O58": [5.43, 5.19, 3.74], "O59": [5.74, 6.82, 6.0], "O60": [4.36, 0.34, 5.65], "O61": [9.51, 10.76, 1.37], "O62": [3.49, 7.51, 7.73], "O63": [1.48, 9.86, 3.4], "O64": [1.16, 7.09, 6.46], "O65": [2.97, 2.02, 10.27], "O66": [9.52, 2.61, 5.52], "O67": [2.39, 8.85, 9.79], "O68": [6.97, 10.97, 5.52], "O69": [7.81, 7.06, 4.05], "O70": [10.34, 8.38, 1.8], "O71": [2.74, 4.47, 2.14], "O72": [0.64, 3.54, 9.71], "O73": [1.23, 1.02, 7.15], "O74": [7.97, 8.18, 8.98], "O75": [3.69, 7.66, 4.8], "O76": [0.21, 9.27, 8.04], "O77": [6.46, 6.23, 8.55], "O78": [0.48, 5.0, 0.7], "O79": [8.52, 1.05, 3.35], "O80": [5.72, 9.39, 7.47], "O81": [10.39, -0.08, 5.23], "O82": [10.4, 7.07, 8.55], "O83": [3.71, 9.41, 1.6], "O84": [3.69, 10.89, 8.27], "O85": [8.41, 0.96, 10.11], "O86": [9.07, 6.34, 10.84], "O87": [3.33, 1.05, 2.92], "O88": [9.8, 9.58, 10.03], "O89": [9.45, 5.4, 2.22], "O90": [9.04, 10.43, 7.76], "Zr91": [1.86, 2.72, 3.06], "Zr92": [5.63, 7.43, 3.99], "Zr93": [5.73, 9.27, 1.1], "Zr94": [1.75, 8.39, 4.85], "Zr95": [8.14, 1.14, 1.0], "Zr96": [4.26, 9.05, 9.01], "Zr97": [6.95, 7.81, 7.28], "Zr98": [9.71, 2.69, 3.41], "Zr99": [2.29, 4.18, 0.01], "Zr100": [0.23, 2.64, 8.04], "Zr101": [0.19, 6.7, 1.95], "Zr102": [4.57, 1.44, 9.24], "Zr103": [10.38, 5.26, 9.42], "Zr104": [4.54, 5.3, 1.92], "Zr105": [7.62, 2.53, 8.98], "Zr106": [0.82, 5.32, 5.46], "Zr107": [8.82, 0.69, 6.12], "Zr108": [1.4, 7.54, 8.45], "Zr109": [7.1, 7.05, 10.41], "La110": [10.43, 10.3, 3.2]}}, "gap_in_hse06_ev": 5.43, "gap_in_r2scan_ev": 4.22, "levels": [{"charges": "0/−1", "above_valence_edge_in_hse06_ev": 1.12, "below_conduction_edge_in_hse06_ev": 4.31, "above_valence_edge_in_r2scan_ev": 0.44, "notes_on_hse06": ["Here a carrier lies mainly on the film's atoms beyond the defect's first neighbours at charge 0, in a trap that the film has anyway or that the defect made."]}], "states_in_hse06": [{"charge": "0", "unpaired_electrons": 1, "carriers": "some trapped elsewhere in the film", "lowest_of_the_charges_tried_at_fermi_levels": "below 1.12 eV", "formation_energy_in_r2scan_ev": 2.7, "bonds_of_the_added_La": "O at 2.30, O at 2.34, O at 2.35, O at 2.46, O at 2.48, O at 2.52, O at 2.57, O at 2.79 Å", "atoms_with_most_spin": [{"atom": "O56", "spin": 0.52, "from_the_added_atom_angstrom": 4.0, "bonds": "Zr at 2.11, Zr at 2.18, Zr at 2.33 Å"}, {"atom": "O29", "spin": 0.46, "from_the_added_atom_angstrom": 2.5, "bonds": "Al at 1.78, Zr at 2.17, La at 2.52 Å"}], "other_minima": [{"uncorrected_energy_over_this_in_hse06_ev": 0.45, "unpaired_electrons": 1}, {"uncorrected_energy_over_this_in_hse06_ev": 0.71, "unpaired_electrons": 1, "carriers": "on or beside the defect"}], "unpaired_electrons_tried_in_either_method": [1], "starts": {"HSE06": 3, "r²SCAN": 9}, "largest_force_ev_per_angstrom": 0.033, "relaxed_positions_of_atoms_that_moved_over_0.15_angstrom": {"Al2": [2.79, 10.6, 2.42], "Al8": [0.5, 10.51, 6.99], "O21": [9.27, 1.95, 7.78], "O24": [0.25, 1.73, 3.22], "O25": [2.7, 5.31, 5.53], "O26": [0.18, 1.07, 9.76], "O28": [1.73, 10.67, 0.94], "O29": [10.75, 8.29, 4.47], "O35": [0.47, 4.05, 4.05], "O36": [10.27, 4.42, 7.42], "O38": [1.75, 2.51, 1.08], "O56": [0.83, 6.75, 3.98], "O61": [9.36, 10.71, 1.15], "O63": [1.84, 9.66, 3.51], "O64": [1.12, 7.06, 6.61], "O65": [2.99, 1.78, 10.24], "O70": [10.3, 8.26, 1.67], "O71": [2.7, 4.67, 2.15], "O73": [1.3, 1.02, 7.31], "O81": [10.45, -0.14, 5.38], "Zr91": [1.89, 2.9, 3.11], "Zr94": [1.86, 8.37, 5.01], "Zr98": [9.69, 2.81, 3.32], "Zr106": [0.7, 5.26, 5.77], "La110": [10.58, 10.39, 3.07]}}, {"charge": "−1", "unpaired_electrons": 0, "lowest_of_the_charges_tried_at_fermi_levels": "above 1.12 eV", "formation_energy_in_r2scan_ev": 3.14, "correction_included_in_hse06_ev": 0.03, "bonds_of_the_added_La": "O at 2.32, O at 2.34, O at 2.34, O at 2.42, O at 2.46, O at 2.51, O at 2.58, O at 2.79 Å", "unpaired_electrons_tried_in_either_method": [0], "starts": {"HSE06": 1, "r²SCAN": 7}, "largest_force_ev_per_angstrom": 0.019, "relaxed_positions_of_atoms_that_moved_over_0.15_angstrom": {"O24": [0.25, 1.71, 3.19], "O29": [10.77, 8.53, 4.66], "O30": [8.51, 9.62, 3.93], "O38": [1.77, 2.5, 1.03], "O41": [5.0, 10.52, 10.41], "O61": [9.34, 10.69, 1.17], "O63": [1.83, 9.68, 3.46], "O65": [3.02, 1.71, 10.21], "O66": [9.4, 2.62, 5.42], "O70": [10.34, 8.24, 1.7], "O71": [2.71, 4.65, 2.13], "O73": [1.3, 1.0, 7.32], "O81": [10.4, 0.03, 5.4], "O83": [3.78, 9.47, 1.48], "O84": [3.88, 10.87, 8.17], "La110": [10.56, 10.38, 3.12]}}]}